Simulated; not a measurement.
{"formula": "LiY2Ir", "space_group": "Fm-3m", "property": "plasma frequency and Fermi velocity", "method": {"name": "r²SCAN", "program": "The DFT code and BoltzTraP2 26.3.1", "known_error": "In our tests on 28 metals, its plasma frequencies missed the measured ones by 13% in the median and were mostly too high, most of all in the magnets Fe and FeSn, at 1.7 and 2.6 times the measured."}, "notes": ["BoltzTraP2 interpolated the bands from 104 irreducible k-points. The sums over the Fermi surface are at 300 K, without spin–orbit coupling. The plasma frequency is Drude's, unscreened. All electrons are taken to have one mean free path λ, which isn't calculated. Correlations that make electrons heavier are left out."], "values": {"plasma_frequency_eV": 4.36, "rms_fermi_velocity_1e5_m_per_s": 5.5, "resistivity_times_mean_free_path_1e-16_ohm_m2": 14.3}, "structure": {"cell": {"a": 6.95}, "sites": [["Li", "4a", 0, 0, 0], ["Y", "8c", 0.25, 0.25, 0.25], ["Ir", "4b", 0.5, 0.5, 0.5]], "relaxed_in": "r²SCAN", "starting_structure": "a calculated one from the Open Quantum Materials Database"}, "ground_state": {"method": "r²SCAN", "program": "dft", "energy_above_hull_meV_per_atom": 0, "magnetic_order": "none"}, "notes_on_the_results": {"notes": ["On their own k-mesh, these sums have 0.50 states per eV and atom at the Fermi level."]}, "run_times": {"this_property": ["r²SCAN single point with band energies, 3 runs (4 atoms, 8×8×8 k-mesh): from 7 s (bands at 45 k-points) to 12 s (bands at 320 k-points) on 4 vCPUs (Intel Xeon), summing to 31 s.", "BoltzTraP2, band interpolation and Boltzmann transport, 2 runs (4 atoms, 2 bands): 5 s (45 irreducible k-points) and 5 s (104 irreducible k-points) on 4 vCPUs (Intel Xeon).", "Together these used 2.7 vCPU-minutes."]}}